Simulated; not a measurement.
{"formula": "Sr2SiO4", "space_group": "P2_1/c", "property": "point defect", "of": {"defect": "P on Si's site"}, "method": {"name": "HSE06 supercell at one k-point, with the atoms relaxed from where r²SCAN left them after a search in PBEsol, and corrected for its size, with r²SCAN's changes of energy in a larger supercell of 252 atoms", "program": "VASP 6.6.1, with our DFT code for the band gap and the permittivities, and pydefect 0.10.1 for the correction", "known_error": "Twenty donors' levels were 0.13 eV from measured ones on average, but the eight deeper than 0.1 eV were 0.3 off and the worst 1.2; those tests had no larger supercell and no relaxation in the hybrid."}, "notes": ["Charges from +1 to −1 were calculated, in a supercell of 112 atoms whose images lie 12.1 Å apart. There, at one mean-value k-point, away from Γ, VASP relaxed 16 defect structures with PBEsol, and then, with r²SCAN, the best at each charge that the defect held. A relaxation stops, often at its first step in the second functional, once it is predicted to gain under 4 meV more in the first or 8 meV in the second, and that gain is counted. One that runs out of steps may have up to 50 meV left. The size correction (after Kumagai and Oba) uses a static permittivity of 9.8 to 14.8 by axis.", "Only the nearest neighbours are listed, so longer bonds may be left out.", "The remaining notes are on the crystal's structure and ground state.", "The gap in r²SCAN is typically 20 to 30% too narrow, by our tests."], "caution": "Some of these results are doubtful; see the notes after them.", "structure": {"cell": {"a": 5.672, "b": 7.089, "c": 11.007, "beta": 117.84}, "sites": [["Sr", "4e", 0.0296, 0.0004, 0.3026], ["Sr", "4e", 0.3135, 0.1579, 0.0767], ["Si", "4e", 0.3394, 0.7212, 0.0812], ["O", "4e", 0.155, 0.6773, 0.6411], ["O", "4e", 0.2428, 0.6817, 0.4291], ["O", "4e", 0.2908, 0.0042, 0.5699], ["O", "4e", 0.3459, 0.2307, 0.8222]], "relaxed_in": "r²SCAN", "starting_structure": "a calculated one from the Materials Project"}, "values": {"host_band_gap_eV": 6.34, "stable_charges": null, "transition_levels": [{"charges": "+1/-1", "above_valence_band_eV": null, "below_conduction_band_eV": null}]}, "ground_state": {"method": "r²SCAN", "program": "our DFT code", "energy_above_hull_meV_per_atom": 0, "magnetic_order": "none"}, "notes_on_the_results": {"notes": ["VASP then relaxed the perfect cell and three of the defect's structures in HSE06, on the same lattice. The perfect cell's atoms moved by up to 0.02 Å, which gained 0.04 eV, and the defect's structures were given the same moves beforehand. The valence-band top is the perfect cell's highest level, moved by r²SCAN's step from its k-point to the true top, and the gap of 6.3 eV is HSE06's by our DFT code.", "With r²SCAN, VASP also relaxed the states that are stable or nearly so in a larger supercell, of 252 atoms whose images lie 15.3 Å apart, and corrected them likewise. That changed their energies by −0.01 eV at +1 and +0.02 eV at −1. HSE06 wasn't run in that cell, and its energies at those charges are given the same changes.", "As the Fermi level rises through the gap, the defect's charge seems to go from +1 to −1. (+1/−1) isn't settled: at a charge of 0, the search for a trapped electron found only one that has at most a quarter of its orbital on any one atom, and whose depth this method can't give. Such a carrier can still be a small polaron that one atom shares with its neighbours. By r²SCAN or r²SCAN+rVV10, with the self-interaction taken out, most that we examined had over two thirds of their orbital on seven atoms. Whatever that state's energy, the charges +1 and −1 cross 5.18 eV above the valence-band top and 1.15 eV below the conduction-band bottom, so the donor level is at least that deep. The charge of −1 may not be stable at all, since the state at a charge of 0 may lie lower.", "Counting from the valence-band top, the study from r²SCAN's energies, in the same gap, has (+1/−1) unsettled at 5.14 eV.", "At a charge of +1, it has 4 O at 1.52 to 1.55 Å, where Si had 4 O at 1.61 to 1.65 Å. At a charge of −1, it has 3 O at 1.57 to 1.61 Å, where Si had 4 O at 1.61 to 1.65 Å (of which 1 O is now 3.03 Å away), and lies 0.9 Å off the site.", "The defect's own relaxation in HSE06 gained 0.02 eV at +1 and 0.02 eV at −1.", "These further numbers aren't settled. A state at a charge of 0 isn't counted, since a carrier is held only weakly or loosely, and a distortion that wasn't calculated might trap it. If it is counted, then by HSE06's own states, at +1, 0 and −1, the metastable (+1/0) lies 0.07 eV below the conduction-band bottom, and the uncounted state at a charge of 0 misses being stable by 1.08 eV.", "HSE06 often makes so wide a gap too narrow, by a few tenths of an eV or, in the widest, by over 2 eV, so levels may lie further from one edge or both than is given, and one just inside the true gap may be missed."]}, "run_times": {"this_property": ["Our DFT code, r²SCAN single point (28 atoms, 24 k-points): 17 s on 4 vCPUs (AMD EPYC).", "Our DFT code, HSE06 single point with band energies (28 atoms, 18 k-points, bands at 6 k-points): 2.5 min on 16 vCPUs (AMD EPYC).", "Our DFT code, r²SCAN single point with band energies (28 atoms, 48 k-points, bands at 4 k-points): 12 s on 16 vCPUs (AMD EPYC).", "Our DFT code, r²SCAN DFPT Γ-point phonons, permittivity and Born charges with their ground state (28 atoms, 24 k-points, further k-points of its own for the field's response): 69 s on 16 vCPUs (AMD EPYC).", "pydefect, finite-size charge corrections, 27 runs: 2 to 4 s each on 4 vCPUs, summing to 63 s.", "Its runs, timed or not, include those on the perfect crystal, and the semilocal search for the defect's structures."]}}